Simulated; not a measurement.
{"formula": "LiNiPt2O6", "space_group": "C2/m", "property": "effective masses", "method": {"name": "r²SCAN+U without spin–orbit coupling or phonons, as the bare bands' conductivity masses, averaged over each edge's carriers at 300 K", "program": "The DFT code and BoltzTraP2 26.3.1"}, "notes": ["A carrier's mass is the harmonic mean over directions.", "The distance to the next band is the least at one k-point, among the states within 0.1 eV of the edge.", "Spin–orbit coupling on its heavy atoms can change the masses markedly.", "The moments are held in their order, which a real crystal may have lost at 300 K. Another order, even of nearly the same energy, can halve or double a heavy mass.", "Values are capped at 50 mₑ. A heavier mass is only rough, and the interpolation's noise can make it far too light.", "These masses can depend strongly on the U, and with the same U two codes differed by a quarter in one of our tests. Real carriers in such a crystal may hop as small polarons, which are left out.", "The remaining notes are on the crystal's structure and ground state.", "In our tests on oxides, the gap in r²SCAN with a U missed measured ones by 0.5 eV on average, and was about as often too wide as too narrow.", "r²SCAN+U can choose the wrong magnetic order, or give one to a crystal that really has none."], "caution": "Some of these results are doubtful; see the notes after them.", "structure": {"cell": {"a": 5.313, "b": 9.024, "c": 5.158, "beta": 111.23}, "sites": [["Li", "2a", 0, 0, 0], ["Ni", "2d", 0, 0.5, 0.5], ["Pt", "4h", 0, 0.1673, 0.5], ["O", "4i", 0.2205, 0, 0.7184], ["O", "8j", 0.2375, 0.3434, 0.6991]], "relaxed_in": "r²SCAN+U (U = 2.4 eV on Ni)", "starting_structure": "a calculated one, made by putting other elements into a structure from the Materials Project or the Crystallography Open Database and relaxing it with the learned potential PET-OMat"}, "values": {"electron_mass_mₑ": 3.0, "electron_masses_by_direction_mₑ": {"along b": 1.9, "along a": 2.1, "normal to the ab plane": "over 50"}, "electron_density_of_states_mass_mₑ": 3.8, "effective_density_of_conduction_states_at_300_K_per_cm3": 1.9e+20, "distance_to_the_next_conduction_band_of_its_spin_eV": 1.75, "hole_mass_mₑ": 3.6, "hole_masses_by_direction_mₑ": {"at 4° from a": 2.0, "along b": 4.8, "at 4° from the normal to the ab plane": 8.2}, "hole_density_of_states_mass_mₑ": 6.3, "effective_density_of_valence_states_at_300_K_per_cm3": 3.9e+20, "distance_to_the_next_valence_band_of_its_spin_eV": 0.0}, "ground_state": {"method": "r²SCAN+U", "program": "dft", "energy_above_hull_meV_per_atom": 69, "magnetic_order": "antiferromagnetic", "kind_of_order_is_decided_in_this_method": false}, "notes_on_the_results": {"notes": ["Electrons: 1.92 mₑ along b, 2.10 along a and 180 normal to the ab plane, with a harmonic mean of 2.99. Their density-of-states mass, with all bands and valleys, is 3.84 mₑ. At the edge's own wavevector, the next band of its spin lies 1.92 eV higher. Among the states within 0.1 eV of the edge, that vertical distance falls to about 1.75 eV.", "The gap of these bands, 0.62 eV, is well under HSE06's, 2.04, but HSE06 can overstate the gaps of such compounds, so either may be the nearer.", "The magnetic cell is twice as large as the crystal's primitive cell. That folds the bands, so the next band can be the same one, brought from another wavevector.", "The remaining notes are on the crystal's structure and ground state.", "The magnetic order is undecided, since the lowest states are too close to rank with confidence.", "The gap depends on the order: in r²SCAN+U and on the same k-points, another state, with a net moment of 1.0 μB per formula unit, has a gap that is 0.19 eV narrower."], "on_the_method": {"known_error": "We have no test on magnets or on bands as narrow as its holes', whose masses depend strongly on the functional and the U, and whose real carriers often hop as small polarons."}}, "run_times": {"this_property": ["r²SCAN+U single point with band energies, 6 runs (20 atoms, 196 k-points, spin-polarised): from 22 s (bands at 1 k-point) to 3.3 min (bands at 320 k-points) on 16 vCPUs (Intel Xeon), summing to 6.8 min.", "BoltzTraP2, band interpolation and Boltzmann transport (20 atoms, 14 bands, 428 irreducible k-points): 10 s on 4 vCPUs (Intel Xeon).", "Together these used 1.8 vCPU-hours."]}}